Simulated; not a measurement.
{"formula": "NaNb2O4(PO4)", "space_group": "P2_12_12_1", "property": "band gap", "method": {"name": "HSE06, without phonons or spin–orbit coupling, but for the values that name the coupling", "program": "dft", "known_error": "In our tests on 25 oxides of early transition metals to which it gave 2 to 4 eV, HSE06 missed the measured gap, mostly an edge of absorption, by 0.4 eV on average, and was usually too wide."}, "notes": ["HSE06's band edges were sought on its k-mesh, at points where the ground state's bands lie at or near their edges, and where its own levels pointed to a narrower gap. So a place that symmetry doesn't fix is usually taken from those bands, and is only rough.", "Coordinates of k are in the reciprocal axes of the conventional cell."], "structure": {"cell": {"a": 5.402, "b": 6.709, "c": 17.94}, "sites": [["Na", "4a", 0.2102, 0.0297, 0.2853], ["Nb", "4a", 0.2449, 0.2648, 0.6258], ["Nb", "4a", 0.2447, 0.9094, 0.4615], ["P", "4a", 0.2305, 0.4499, 0.8137], ["O", "4a", 0.0286, 0.5463, 0.0914], ["O", "4a", 0.0306, 0.0413, 0.6831], ["O", "4a", 0.0362, 0.9028, 0.8938], ["O", "4a", 0.0545, 0.7183, 0.5096], ["O", "4a", 0.0679, 0.3975, 0.3308], ["O", "4a", 0.225, 0.6206, 0.2325], ["O", "4a", 0.2475, 0.2656, 0.8635], ["O", "4a", 0.2498, 0.9048, 0.0402]], "relaxed_in": "r²SCAN", "starting_structure": "a measured one from the Crystallography Open Database"}, "values": {"band_gap_eV": 3.96, "gap_type": "indirect", "valence_top_at": "zone-boundary point k = (0, 0.5, 0)", "conduction_bottom_at": "Γ", "least_direct_gap_eV": 4.1, "least_direct_gap_at": "near k = (0, 0.41, 0)", "band_gap_with_spin_orbit_eV": 3.94}, "ground_state": {"method": "r²SCAN", "program": "dft", "energy_above_hull_meV_per_atom": 0, "band_gap_eV": 2.96, "magnetic_order": "none"}, "notes_on_the_results": {"notes": ["The gap with spin–orbit coupling is HSE06's, less the 0.02 eV that the coupling takes from the gap in r²SCAN on this structure.", "The remaining notes are on the crystal's structure and ground state.", "The crystal's relaxation began in space group P2_1 with 48 atoms in the primitive cell, and ended within 0.03 Å of the higher symmetry of space group P2_12_12_1."]}, "run_times": {"this_property": ["HSE06 single point with band energies (48 atoms, 18 k-points, bands at 9 k-points): 90 s on 32 vCPUs (AMD EPYC).", "r²SCAN+SOC single point with band energies (48 atoms, 16 k-points, with a search for the band edges over many further k-points): 5.1 min on 16 vCPUs (AMD EPYC).", "Together these used 2.2 vCPU-hours.", "Of these, the runs added for a study of the band edges with spin–orbit coupling (methods run: r²SCAN+SOC) used 81 vCPU-minutes.", "A calculation may also rest on runs that weren't added for it."]}}